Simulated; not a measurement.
{"formula": "ErSi2", "space_group": "P6/mmm", "property": "relaxed structure and ground state", "method": {"name": "OFR2", "program": "VASP 6.6.1", "in_general": "The crystal is relaxed with density functional theory in VASP, a plane-wave PAW code, using OFR2, a meta-GGA functional that takes the density's Laplacian in place of the orbitals' kinetic energy, with spin. DFT starts from a learned potential's guess (PET-MAD or PET-OMat) where that lies near the starting structure, and from the starting structure too where the guess goes far. A few collinear magnetic orders are tried wherever a moment survives, and the relaxation keeps the starting symmetry unless such an order lowers it. All this is at 0 K, for perfectly ordered crystals, without zero-point energy, spin–orbit coupling, a Hubbard U or long-range dispersion forces. VASP gives the energies, forces and stresses, and our own optimiser moves the atoms and the cell, with the stress corrected for the finite cutoff. In our tests 14 of 17 magnets with up to four atoms gave a result, for 4 to 38 core-hours each, and most larger ones hadn't after three hours on 16 CPUs. Its stress missed its energy's slope by enough to move the volumes of elemental H, Mn and Fe by 4 to 5%, and its forces on Zr were noisy by up to 0.08 eV/Å. Two elements that it doesn't take here converged in it to energies that seem too low by over 0.1 eV per atom, and a compound could do the same.", "caveats": ["Holding 4f in the core can leave false steps in formation energy against La and Lu, which keep it in the valence. We haven't measured them in OFR2. A frozen 4f shell overstates the lanthanides' contraction. In our r²SCAN tests against measured cells, insulators' volumes were typically 2% too large with Pr or Nd and 1 to 2% too small with Dy to Tm, against 0.5% too large with Y, La or Lu.", "In our tests this functional took one or more elements, which it isn't run on, to energies that seem too low by over 0.1 eV per atom. A compound could do the same.", "The real crystal lacks some of its Si. This is the ideal structure, with none missing.", "Our PAW files hold the 4f electrons of Er in the core, as those of a trivalent ion, so its 4f moments and levels are left out unless a method treats that shell by name."]}, "notes": ["Er is calculated as trivalent, with its 4f electrons held in the core, so their moment and levels are left out.", "Holding 4f in the core can leave false steps in formation energy against La and Lu, which keep it in the valence. We haven't measured them in OFR2. A frozen 4f shell overstates the lanthanides' contraction. In our r²SCAN tests against measured cells, insulators' volumes were typically 2% too large with Pr or Nd and 1 to 2% too small with Dy to Tm, against 0.5% too large with Y, La or Lu."], "values": {"volume_Å3_per_atom": 18.31, "density_g_per_cm3": 6.75, "formation_energy_eV_per_atom": -0.501, "band_gap_eV": 0.0, "magnetic_order_without_4f_moments": "none"}, "structure": {"cell": {"a": 4.059, "c": 3.849}, "sites": [["Er", "1a", 0, 0, 0], ["Si", "2d", "1/3", "2/3", 0.5]], "relaxed_in": "OFR2", "starting_structure": "a calculated one from the Materials Project", "before_relaxation": {"space_group": "P6/mmm", "cell": {"a": 4.07, "c": 3.862}, "sites": [["Er", "1a", 0, 0, 0], ["Si", "2d", "1/3", "2/3", 0.5]]}}, "notes_on_the_results": {"notes": ["Relaxed ErSi₂: space group P6/mmm, 3 atoms in the primitive cell, 18.31 Å³ per atom, 6.75 g/cm³", "Neighbours: Er has 12 Si at 3.03 Å. Si has 3 Si at 2.34 Å and 6 Er at 3.03 Å. The shortest Er–Er distance is 3.85 Å.", "Formation energy: −0.501 eV per atom, from hcp Er (space group P6_3/mmc) and Si (space group Fd-3m).", "Magnetism: no moments. No lower state came from starting with parallel spins. Er's 4f moment is left out, since its 4f electrons are held in the core.", "Band gap (OFR2): none, so it is a metal. The density of states at the Fermi level, averaged over about 0.1 eV, is 0.63 per eV per atom."]}, "run_times": {"this_calculation": ["The learned potential PET-OMat, first guess at the structure, which DFT may not use (3 atoms): 8 s on 4 vCPUs (AMD EPYC).", "VASP, OFR2 single point, 3 runs (3 atoms, light settings): from 26 s (8×8×8 k-mesh) to 40 s (5×5×5 k-mesh, spin-polarised) on 4 vCPUs (AMD EPYC), summing to 98 s.", "The learned potential PET-OMat, finite-difference Hessian to precondition DFT's relaxation, 2 runs (3 atoms): 8 to 12 s each on 4 vCPUs (Intel Xeon).", "VASP, OFR2 relaxation (3 atoms, 8×8×8 k-mesh, 4 steps): 4.3 min on 4 vCPUs (AMD EPYC).", "VASP, OFR2 relaxation (3 atoms, 2,366 k-points, 3 steps): 3.5 min on 16 vCPUs (AMD EPYC).", "VASP, OFR2 single point with band energies (3 atoms, 10×10×10 k-mesh, bands at 188 k-points): 64 s on 4 vCPUs (AMD EPYC).", "Together these used 87 vCPU-minutes."]}}